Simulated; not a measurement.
{"formula": "SrCa5Se6", "space_group": "C2/m", "property": "lattice thermal conductivity", "of": {"temperature_K": 300}, "method": {"name": "the phonons' Boltzmann equation with three-phonon, four-phonon and isotope scattering, and wave-like tunnelling between branches, on forces from r²SCAN+rVV10", "program": "The DFT code, phono3py 4.13 and FourPhonon 1.3, with our own scripts for the force constants", "known_error": "In our test of r²SCAN near 300 K on 44 crystals that are bonded in three dimensions, it lay typically 13% above single crystals' measured values and 50% above polycrystals', and one in ten was off by a factor of 2."}, "notes": ["Sr and Ca are ordered here on sites with like surroundings, over which a real sample may mix them at random. The conductivity is the ordered model's. Scattering by disorder is left out, so the disordered alloy's may be several times lower, above all where it mixes unlike masses.", "The conductivity is a mean over directions, for the perfect lattice as it is at 0 K, whether or not that survives to this temperature.", "The force constants were fitted to the forces in 118 randomly displaced supercells, with Born charges found by perturbation theory with r²SCAN.", "The strongest bonds set the cubic forces' share, which says little of a loosely held atom.", "The carriers' medians are weighted by the heat that each mode carries, and that of the free path needn't be the product of the other two. These medians follow whichever modes still carry the heat, so more scattering can raise them.", "Branches are counted from the lowest at each wavevector.", "The phonons' mesh has 810 wavevectors, and a listed mode's share of the heat is that of all its equivalent wavevectors together. The modes nearest Γ also stand for the longer waves that the mesh misses, so their shares, and those of the lowest frequencies, depend on the mesh.", "Tunnelling between branches is in the conductivity, and is left out of the shares of the heat and of the medians.", "This cell is nearly made up of copies of a smaller one, whose branches it folds together, so tunnelling's share isn't settled. In our test, on structures that a learned potential relaxed and with its forces, practically pure MgO, Si and AlN in cells of 16 to 64 atoms got 11 to 25% less conductivity than in their own cells, and up to 22% of it counted as tunnelling, against under 1%.", "An element's sites are numbered in the order in which the structure lists them.", "Wavevectors q are in the reciprocal axes of the conventional cell. After ≡ comes the shortest equivalent one.", "The remaining notes are on the crystal's structure and ground state.", "The gap in r²SCAN+rVV10 is typically 20 to 30% too narrow, by our tests."], "structure": {"cell": {"a": 7.308, "b": 12.658, "c": 7.307, "beta": 109.48}, "sites": [["Sr", "2a", 0, 0, 0], ["Ca", "2d", 0, 0.5, 0.5], ["Ca", "4g", 0, 0.333, 0], ["Ca", "4h", 0, 0.1658, 0.5], ["Se", "4i", 0.256, 0, 0.7452], ["Se", "8j", 0.2447, 0.3295, 0.7458]], "relaxed_in": "r²SCAN+rVV10", "starting_structure": "a calculated one from the Alexandria database"}, "values": {"conductivity_W_per_m_K": 9.1, "conductivity_by_axis_W_per_m_K": {"a": 9.4, "b": 8.7, "c": 9.6}, "principal_conductivities_W_per_m_K": [8.7, 8.7, 9.9], "isotopically_pure_conductivity_W_per_m_K": 9.6, "conductivity_in_100_nm_grains_W_per_m_K": 5.4, "conductivity_by_axis_within_one_100_nm_grain_W_per_m_K": {"a": 5.6, "b": 5.0, "c": 5.7}, "frequency_below_which_heat_is_carried_in_100_nm_grains_cm-1": {"50%": 85, "90%": 137}, "percent_of_heat_by_the_lowest_three_branches_in_100_nm_grains": 49, "lattice_thermal_diffusivity_mm2_per_s": 6.1, "isochoric_heat_capacity_MJ_per_m3_K": 1.49, "heat_carriers": {"median_free_path_nm": 42, "median_speed_km_per_s": 2.4, "median_lifetime_ps": 16, "percent_of_heat_capacity_that_carries_half_the_heat": 2.1}, "frequency_below_which_heat_is_carried_cm-1": {"50%": 60, "90%": 126}, "percent_of_heat_by_frequency_cm-1": {"0 to 20": 14, "20 to 40": 19, "40 to 60": 17, "60 to 80": 14, "80 to 100": 14, "100 to 120": 11, "120 to 140": 6, "140 to 160": 2, "over 160": 3}, "percent_of_heat_by_branch": {"1": 36, "2": 14, "3": 17, "4": 3, "5": 3, "6": 3, "7 to 36": 24}, "modes_that_carry_the_most_heat": [{"branch": 1, "at": "q = (0, 1/5, 0)", "equivalent_wavevectors": 2, "frequency_cm-1": 14, "speed_km_per_s": 2.7, "lifetime_ps": 800, "percent_of_heat": 3.9}, {"branch": 1, "at": "q = (1/9, 0, −1/9)", "equivalent_wavevectors": 2, "frequency_cm-1": 16, "speed_km_per_s": 2.6, "lifetime_ps": 680, "percent_of_heat": 3.0}, {"branch": 2, "at": "q = (1/9, 0, −1/9)", "equivalent_wavevectors": 2, "frequency_cm-1": 16, "speed_km_per_s": 2.6, "lifetime_ps": 590, "percent_of_heat": 2.6}, {"branch": 3, "at": "q = (0, 0, 1/9)", "equivalent_wavevectors": 2, "frequency_cm-1": 26, "speed_km_per_s": 4.7, "lifetime_ps": 140, "percent_of_heat": 2.1}, {"branch": 3, "at": "q = (1/9, 0, 0)", "equivalent_wavevectors": 2, "frequency_cm-1": 25, "speed_km_per_s": 4.7, "lifetime_ps": 140, "percent_of_heat": 1.9}, {"branch": 1, "at": "q = (0, 1/5, 1/9)", "equivalent_wavevectors": 4, "frequency_cm-1": 20, "speed_km_per_s": 2.6, "lifetime_ps": 240, "percent_of_heat": 1.9}, {"branch": 1, "at": "q = (1/9, 1/5, 0)", "equivalent_wavevectors": 4, "frequency_cm-1": 20, "speed_km_per_s": 2.6, "lifetime_ps": 230, "percent_of_heat": 1.9}, {"branch": 1, "at": "q = (1/9, 1/5, 1/9)", "equivalent_wavevectors": 4, "frequency_cm-1": 27, "speed_km_per_s": 2.5, "lifetime_ps": 290, "percent_of_heat": 1.7}], "heat_capacity_weighted_anharmonic_linewidth_percent_of_frequency": 0.82, "cubic_forces_at_classical_thermal_displacements_percent_of_harmonic": 18, "four_phonon_percent_of_heat_carrying_phonons_scattering": 9, "tunnelling_percent_of_conductivity": null}, "ground_state": {"method": "r²SCAN+rVV10", "program": "dft", "energy_above_hull_meV_per_atom": 8, "magnetic_order": "none"}, "notes_on_the_results": {"notes": ["The direction of the lowest principal value lies along b.", "The conductivity would be 12% higher without four-phonon scattering, and unchanged in the relaxation-time approximation.", "Our own correction for the longest sound waves, which phono3py's mesh samples poorly, gives 9% of the conductivity.", "The grains' walls are taken to scatter every phonon. The conductivity in grains includes 0.31 W/(m K) of tunnelling, which was calculated again with the walls' scattering added to the modes' widths. The values by axis within one grain include tunnelling.", "Tunnelling isn't calculated again for the mean values without four-phonon scattering and with one isotope of each element, but is held at 0.31 W/(m K).", "By the fitted force constants, the lowest optical mode at Γ is 102 cm⁻¹, with 53% of its kinetic energy on Se (28% on Se2 and 24% on Se1) and 40% on Sr; and the lowest mode of the waves that double the cell, at the zone-boundary point q = (1, 0, 0) ≡ (0, 1, 0), is 64 cm⁻¹, with 56% of its kinetic energy on Se (40% on Se1 and 16% on Se2), 27% on Sr and 17% on Ca. A mode can be low because its atoms are heavy, so these shares needn't show which atom is held most loosely.", "A separate calculation of its harmonic spectrum, by frozen waves, found no imaginary mode at its own wavevectors."]}, "run_times": {"this_property": ["Drawing of randomly displaced supercells: 2 s on 4 vCPUs (AMD EPYC).", "r²SCAN+rVV10 single point, 122 runs: from 9 s (36 atoms, 12 k-points) to 44 s (60 atoms, 16 k-points) on 16 vCPUs, summing to 33 min.", "r²SCAN DFPT permittivity and Born charges with their ground state (12 atoms, 36 k-points, further k-points of its own for the field's response): 31 s on 16 vCPUs (AMD EPYC).", "phono3py and FourPhonon, phonon Boltzmann transport with three-phonon scattering and randomly sampled four-phonon processes, after a fit of force constants to given forces (12 atoms, 810 three-phonon q-points): 9.8 min on 16 vCPUs (AMD EPYC).", "Together these used 12 vCPU-hours."]}}